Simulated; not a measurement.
{"formula": "MgRuBi", "space_group": "I4/mmm", "property": "Mössbauer parameters", "of": {"nucleus": "99Ru"}, "method": {"name": "r²SCAN", "program": "dft", "known_error": "In our tests its isomer shifts missed 11 measured ones by 0.06 mm/s on average, of a range of 1.9."}, "notes": ["The parameters are for atoms at rest. Velocities are for the γ ray of 89.4 keV. The coupling is eQVzz, for the excited level's tabulated quadrupole moment Q of +231 mb (Stone, IAEA, INDC(NDS)-0833, 2021).", "The isomer shift is against Ru metal, from the density at the nucleus by a straight line that is fitted to the measured shifts of 11 sites. Four of those are complex ions, which we calculated in salts of our own choice. We haven't compared this nucleus's calculated couplings with measured ones.", "Spin–orbit coupling is left out, which can move the gradients at and beside Bi. In our tests it moved some heavy elements' by next to nothing, and Bi's in Bi₂Se₃ by over half."], "values": {"sites": {"Ru": {"isomer_shift_mm_per_s": -0.61, "quadrupole_coupling_mm_per_s": -0.39, "Vzz_1e21_V_per_m2": -5.07, "asymmetry": 0.42, "Vzz_axis": "at right angles to c"}}}, "structure": {"cell": {"a": 4.416, "c": 12.718}, "sites": [["Mg", "4e", 0, 0, 0.1205], ["Ru", "4c", 0, 0.5, 0], ["Bi", "4e", 0, 0, 0.3626]], "relaxed_in": "r²SCAN", "starting_structure": "a calculated one from the Alexandria database"}, "ground_state": {"method": "r²SCAN", "program": "dft", "energy_above_hull_meV_per_atom": 41, "magnetic_order": "none"}, "notes_on_the_results": {"notes": ["By Löwdin's projections, Ru's d orbitals hold 7.79 electrons, and dxy + dx²−y² − (dxz + dyz)/2 − dz² is −0.17, with z along the axis of Vzz. These counts move charge from anions to cations, so they compare only between sites with like neighbours, and to about 0.03 electron. A positive imbalance makes Vzz more positive, but uneven p orbitals, which aren't counted, often outweigh it."]}, "run_times": {"this_property": ["r²SCAN single point with electric field gradients (6 atoms, 3,200 k-points): 8 s on 16 vCPUs (AMD EPYC).", "r²SCAN single point with electric field gradients (6 atoms, 1,600 k-points): 15 s on 4 vCPUs (AMD EPYC).", "r²SCAN single point (6 atoms, 800 k-points): 15 s on 4 vCPUs (AMD EPYC).", "Together these used 4.1 vCPU-minutes."]}}